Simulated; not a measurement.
{"formula": "CsGd2CuTeS3", "space_group": "Cmcm", "property": "effective masses", "method": {"name": "r²SCAN+rVV10 without spin–orbit coupling or phonons, as the bare bands' conductivity masses, averaged over each edge's carriers at 300 K", "program": "The DFT code and BoltzTraP2 26.3.1", "known_error": "We have no test on magnets, whose masses depend strongly on the functional."}, "notes": ["A carrier's mass is the harmonic mean over directions.", "The distance to the next band is the least at one k-point, among the states within 0.1 eV of the edge.", "Spin–orbit coupling on its heavy atoms can change the masses markedly.", "The moments are held in their order, which a real crystal may have lost at 300 K. Another order, even of nearly the same energy, can halve or double a heavy mass.", "Coordinates of k are in the reciprocal axes of the conventional cell.", "The remaining notes are on the crystal's structure and ground state.", "The gap in r²SCAN+rVV10 is typically 20 to 30% too narrow, by our tests.", "r²SCAN+rVV10 can choose the wrong magnetic order, or give one to a crystal that really has none."], "caution": "Some of these results are doubtful; see the notes after them.", "structure": {"cell": {"a": 4.146, "b": 14.651, "c": 14.036}, "sites": [["Cs", "4c", 0, 0.0972, 0.25], ["Gd", "8f", 0, 0.352, 0.0664], ["Cu", "4c", 0, 0.8249, 0.25], ["Te", "4a", 0, 0, 0], ["S", "4c", 0, 0.4064, 0.25], ["S", "8f", 0, 0.2616, 0.6094]], "relaxed_in": "r²SCAN+rVV10", "starting_structure": "a calculated one from the Open Quantum Materials Database"}, "values": {"electron_mass_mₑ": 0.57, "electron_masses_by_direction_mₑ": {"along a": 0.28, "along b": 0.87, "along c": 1.8}, "electron_density_of_states_mass_mₑ": 0.72, "effective_density_of_conduction_states_at_300_K_per_cm3": 1.5e+19, "conduction_bottom_at": "zone-boundary point k = (0, 1, 0)", "distance_to_the_next_conduction_band_of_its_spin_eV": 0.03, "hole_mass_mₑ": 2.4, "hole_masses_by_direction_mₑ": {"along a": 1.3, "along c": 2.7, "along b": 7.5}, "hole_density_of_states_mass_mₑ": 4.7, "effective_density_of_valence_states_at_300_K_per_cm3": 2.6e+20, "valence_top_at": "near k = (0, 1, 0.39)", "distance_to_the_next_valence_band_of_its_spin_eV": 0.0}, "ground_state": {"method": "r²SCAN+rVV10", "program": "dft", "energy_above_hull_meV_per_atom": 0, "magnetic_order": "antiferromagnetic"}, "notes_on_the_results": {"notes": ["HSE06 puts the valence top at Γ, so the holes' masses may differ from these."]}, "run_times": {"this_property": ["r²SCAN+rVV10 single point with band energies, 7 runs (16 atoms, 96 k-points, spin-polarised): from 22 s (bands at 40 k-points) to 6.6 min (bands at 320 k-points) on 16 vCPUs, summing to 17 min.", "BoltzTraP2, band interpolation and Boltzmann transport (16 atoms, 16 bands, 417 irreducible k-points): 22 s on 4 vCPUs (Intel Xeon).", "Together these used 4.6 vCPU-hours."]}}